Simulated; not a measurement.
{"formula": "SrIn2CrF8", "space_group": "P-1", "property": "band gap and magnetic moments under pressure", "method": {"name": "r²SCAN+U (U = 1 eV on Cr), from cells of slightly less and more volume with the shape and atoms relaxed, at 0 K", "program": "dft", "known_error": "In our tests of r²SCAN on nine mostly stiff crystals without moments, the gap's dE/d ln V was on average 1.0 eV from the measured one and its dE/dP 7 meV per GPa, though a soft crystal's error per GPa can be many times that, and those tests say nothing of a magnet's slopes."}, "notes": ["The remaining notes are on the crystal's structure and ground state.", "In our tests on five chlorides and bromides, the gap in r²SCAN with a U was up to 1.5 eV too narrow. We have tested no fluoride, whose gap may be several eV too narrow.", "r²SCAN+U can choose the wrong magnetic order, or give one to a crystal that really has none."], "caution": "The crystal's structure or ground state is in some doubt; see the notes after the results.", "values": {"gap_slope_with_pressure_meV_per_GPa": 69.9, "gap_slope_with_log_volume_eV": -2.17, "least_direct_gap_slope_with_log_volume_eV": -2.17, "log_moment_slope_with_log_volume": 0.0, "hydrostatic_bulk_modulus_GPa": 31.0}, "structure": {"cell": {"a": 5.146, "b": 5.455, "c": 6.455, "alpha": 92.06, "beta": 93.11, "gamma": 92.04}, "sites": [["Sr", "1a", 0, 0, 0], ["In", "2i", 0.4588, 0.5388, 0.7149], ["Cr", "1b", 0, 0, 0.5], ["F", "2i", 0.0931, 0.7363, 0.681], ["F", "2i", 0.1593, 0.23, 0.7161], ["F", "2i", 0.2976, 0.606, 0.0378], ["F", "2i", 0.3789, 0.1013, 0.2281]], "relaxed_in": "r²SCAN+U (U = 1 eV on Cr)", "starting_structure": "a calculated one from the Alexandria database"}, "ground_state": {"method": "r²SCAN+U", "program": "dft", "energy_above_hull_meV_per_atom": 79, "band_gap_eV": 2.05, "magnetic_order": "ferromagnetic", "kind_of_order_is_decided_in_this_method": false}, "notes_on_the_results": {"notes": ["With 2% less and more volume (steps of 0.02 in ln V), and the shape and atoms relaxed, in the same magnetic order, the pressure changes by +0.66 and −0.58 GPa, which is a bulk modulus of 31.0 GPa. Each 1% of volume changes a by 0.80%, b by 0.28% and c by −0.07%, and the angles too.", "The r²SCAN+U gap changes by +41 meV when squeezed and by −46 meV when stretched, so dE/d ln V is −2.17 eV and dE/dP is 69.9 meV per GPa.", "The gap stays direct, so the least direct gap has nearly the same slope.", "The integral of the spin density's size, which is 0.34 μB per atom, changes by 0.00% when squeezed and by 0.00% when stretched, so d ln m/d ln V is 0.00. The net moment doesn't change.", "The remaining notes are on the crystal's structure and ground state.", "The magnetic order is undecided, since the lowest states are too close to rank with confidence."]}, "run_times": {"this_property": ["r²SCAN+U relaxation in a fixed cell, 11 runs (12 atoms, 210 k-points, spin-polarised): from 21 s (1 step) to 61 s (5 steps) on 16 vCPUs (AMD EPYC), summing to 8.4 min.", "r²SCAN+U single point with band energies, 3 runs (12 atoms, 210 k-points, bands at 91 k-points, spin-polarised): 22 to 30 s each on 16 vCPUs (AMD EPYC), summing to 76 s.", "Together these used 2.6 vCPU-hours."]}}